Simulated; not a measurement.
{"formula": "TiRuCl6", "space_group": "P31m", "property": "spin–orbit splittings at the band edges", "method": {"name": "r²SCAN with spin–orbit coupling", "program": "dft", "known_error": "In our tests on 11 semiconductors with no atom heavier than tellurium, r²SCAN's split-off energies were typically 5% under the measured ones (in Carrier and Wei, arXiv:cond-mat/0403409), while its gaps are usually too narrow, and its spin splittings have had only one test against measurement (Sakano et al., arXiv:1205.3005)."}, "notes": ["The bands, and so the gap, were made self-consistent with spin–orbit coupling, with no atom moved.", "Coordinates of k are in the reciprocal axes of the conventional cell.", "The remaining notes are on the crystal's structure and ground state.", "In our tests on five chlorides and bromides, the gap in r²SCAN with a U was up to 1.5 eV too narrow."], "structure": {"cell": {"a": 6.127, "c": 5.709}, "sites": [["Ti", "1a", 0, 0, 0], ["Ru", "1a", 0, 0, 0.4616], ["Cl", "3c", 0.3005, 0, 0.7244], ["Cl", "3c", 0.6814, 0, 0.2237]], "relaxed_in": "r²SCAN+U+rVV10 (U = 1.4 eV on Ti)", "starting_structure": "a guess, made by putting other elements into another crystal's structure, and relaxing or resizing it with learned potentials"}, "values": {"r²SCAN_gap_without_the_coupling_eV": 1.1, "r²SCAN_gap_with_the_coupling_eV": 1.09, "valence_top_at": "near k = (0.46, −0.02, 0.19)", "conduction_bottom_at": "M", "valence_spin_splitting_meV": 2, "conduction_spin_splitting_meV": 0, "conduction_spin_splitting_coefficient_α_eV_Å": "under 0.05"}, "ground_state": {"method": "r²SCAN+U+rVV10", "program": "dft", "energy_above_hull_meV_per_atom": 0, "magnetic_order": "none"}, "notes_on_the_results": {"notes": ["Without the coupling, neither edge is a threefold level that lies clear of the other bands, so no split-off energy is given.", "Spins at the valence edge: the band's two branches lie 1.6 meV apart. The edge is a valley away from the k-points at which time reversal makes them meet, so it has no linear coefficient.", "Spins at the conduction edge: the band's two branches lie within 1 meV of each other. Near M they have no splitting that is linear in k, or one with a coefficient under 0.05 eV Å. The fit gives about 0.018, which is too small to be resolved here."]}, "run_times": {"this_property": ["r²SCAN single point, 2 runs (8 atoms): 9 s (252 k-points) and 10 s (4×4×4 k-mesh) on 4 vCPUs.", "r²SCAN single point with band energies, 2 runs (8 atoms, 4×4×4 k-mesh): 9 s (bands at 14 k-points) and 14 s (bands at 56 k-points) on 4 vCPUs (Intel Xeon).", "r²SCAN+SOC single point with band energies (8 atoms, 4×4×4 k-mesh, with a search for the band edges over many further k-points): 11 s on 16 vCPUs (Intel Xeon).", "Together these used 5.7 vCPU-minutes."]}}